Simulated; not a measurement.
{"material": "amorphous Ba₂La₂O₅ on 4H-SiC", "family": "amorphous insulators on GaN and silicon carbide", "design": {"channel": "4H-SiC", "host": "Ba", "guest": "La", "share": 0.5, "nitrogen": 0}, "what": "one cell of amorphous Ba₂La₂O₅", "formula": "Ba20La20O50", "method": "Quenched from the melt with the learned potential PET-MAD, which also gave the vibrations, and relaxed with its cell in r²SCAN (our DFT code). The gap with vibrations is from one snapshot, so its difference from the gap at rest is noisy. A gap is at Γ. It passes over one filled level for every 20 anions, and up to as many empty ones that are spread over fewer than ten atoms. The optical permittivity is from r²SCAN in VASP.", "check_against_measurements": {"summary": "Barriers for holes were compared with 18 photoemission values from three groups, mostly of simple oxides on GaN. A change of insulator within one group's values was 0.63 eV off, against 1.03 eV for predicting no change, but among the metal oxides alone it was hardly better than predicting no change. Barriers for electrons failed the same check (1.6 eV off, no better than no change), and oxynitrides, the interface's own dipole and the other properties are unchecked.", "properties": {"barrier for holes": {"bar": "missed, with an error in a change of 0.63 eV, where 0.5 was allowed and predicting no change gives 1.03", "least_change_taken_as_resolved": "0.65 eV"}}, "failed": {"barrier for electrons": "an error in a change of 1.63 eV, against a bar of 0.50 and 1.60 for predicting no change"}}, "known_limit": "Against 12 measured cases on GaN and SiC, ten of this method's conduction edges were within about 0.8 eV, as often high as low. MgO's was about 3 eV too low, and that of an oxide of Al and Ti 1.5 eV too high. So a change in the barrier for electrons between insulators was no better than predicting none.", "caveats": ["By our own rule, a cell is partly crystallised if its cations' strongest Bragg peak is over half a perfect crystal's. Glassy ones have 0.15 to 0.4 of it, and some lie between.", "The hybrid's gaps of these glasses can miss those of real films by about 2 eV either way. Silica's is 9.9 eV against a measured 8.9 (Afanas'ev and Stesmans, 2000), and MgO's barriers on GaN are 2.3 eV for holes and 0.1 for electrons, against a measured 1.2 and 2.8 (Supardan and colleagues, 2019)."], "quench_ps": 13.8, "partly_crystallised": false, "density_g_cm3": 5.221, "optical_permittivity_zz": 3.658, "gap_ev": {"r2scan": 2.565, "hse06": 3.452, "dielectric_dependent_pbe0": 4.361, "dielectric_dependent_pbe0_with_vibrations": 4.3}, "cations": {"Ba": {"anions_around": 4.85, "median_bond_angstrom": 2.672}, "La": {"anions_around": 5.55, "median_bond_angstrom": 2.4}}, "largest_force_left_ev_angstrom": 0.036, "structure_from_learned_potential": {"lattice_angstrom": [[12.643, 0.0, 0.0], [0.0, 12.643, 0.0], [0.0, 0.0, 12.643]], "sites_fractional": [["La", 0.396, 0.8553, 0.7799], ["Ba", 0.7075, 0.4845, 0.4348], ["Ba", 0.2361, 0.2785, 0.4661], ["O", 0.1047, 0.3573, 0.601], ["O", 0.0047, 0.6481, 0.0229], ["O", 0.3573, 0.4431, 0.4682], ["O", 0.0651, 0.1809, 0.8365], ["O", 0.8774, 0.3729, 0.4697], ["Ba", 0.2205, 0.5564, 0.5816], ["O", 0.5482, 0.512, 0.6585], ["La", 0.8939, 0.5174, 0.0883], ["O", 0.9562, 0.36, 0.2394], ["O", 0.3898, 0.1217, 0.4125], ["O", 0.853, 0.1537, 0.0418], ["Ba", 0.2566, 0.0387, 0.2672], ["O", 0.262, 0.4108, 0.1042], ["O", 0.5138, 0.4661, 0.9484], ["O", 0.2376, 0.6674, 0.1427], ["O", 0.5427, 0.1936, 0.6634], ["Ba", 0.5901, 0.7751, 0.9935], ["O", 0.9169, 0.1061, 0.5347], ["O", 0.6084, 0.3112, 0.4562], ["Ba", 0.1935, 0.0909, 0.9795], ["La", 0.3023, 0.8104, 0.0625], ["Ba", 0.5024, 0.817, 0.2991], ["O", 0.3609, 0.9932, 0.9046], ["O", 0.9364, 0.6289, 0.2552], ["Ba", 0.7913, 0.9576, 0.4394], ["O", 0.4565, 0.8843, 0.1213], ["Ba", 0.7437, 0.215, 0.6156], ["O", 0.8616, 0.8677, 0.7407], ["La", 0.6158, 0.5086, 0.1004], ["O", 0.2236, 0.4998, 0.7808], ["Ba", 0.5756, 0.7081, 0.5885], ["O", 0.3714, 0.0012, 0.6565], ["O", 0.2798, 0.8503, 0.3534], ["Ba", 0.5135, 0.2291, 0.291], ["O", 0.336, 0.7335, 0.6407], ["O", 0.3258, 0.2768, 0.6628], ["La", 0.9934, 0.4983, 0.3628], ["O", 0.8487, 0.3483, 0.7663], ["Ba", 0.413, 0.5628, 0.8074], ["O", 0.86, 0.8382, 0.1306], ["O", 0.518, 0.1918, 0.9248], ["O", 0.735, 0.7115, 0.4367], ["Ba", 0.1722, 0.5488, 0.9816], ["La", 0.6974, 0.1811, 0.9426], ["O", 0.3885, 0.7341, 0.9167], ["O", 0.6307, 0.1406, 0.1296], ["O", 0.2953, 0.2515, 0.8949], ["La", 0.4063, 0.3252, 0.0274], ["La", 0.9549, 0.2054, 0.3923], ["O", 0.7688, 0.3717, 0.0067], ["Ba", 0.8824, 0.7716, 0.9414], ["La", 0.7759, 0.0038, 0.1474], ["La", 0.5041, 0.0554, 0.5387], ["O", 0.8369, 0.1042, 0.3003], ["La", 0.3044, 0.869, 0.5203], ["O", 0.664, 0.9753, 0.9616], ["La", 0.479, 0.364, 0.5788], ["O", 0.1186, 0.183, 0.3111], ["O", 0.8056, 0.5646, 0.6521], ["La", 0.1829, 0.3237, 0.7668], ["Ba", 0.7738, 0.2857, 0.1966], ["La", 0.9403, 0.4364, 0.6314], ["O", 0.7557, 0.6204, 0.9905], ["Ba", 0.8832, 0.7193, 0.5825], ["O", 0.0222, 0.582, 0.5303], ["Ba", 0.7069, 0.4893, 0.8185], ["Ba", 0.3313, 0.5201, 0.2618], ["La", 0.4062, 0.1534, 0.7805], ["O", 0.48, 0.871, 0.4954], ["Ba", 0.0604, 0.7726, 0.1895], ["O", 0.5929, 0.6765, 0.1771], ["O", 0.5731, 0.8107, 0.7662], ["O", 0.1738, 0.9306, 0.0997], ["O", 0.0295, 0.3952, 0.0159], ["O", 0.6887, 0.8984, 0.2742], ["La", 0.7624, 0.7173, 0.2516], ["O", 0.4951, 0.3974, 0.185], ["O", 0.7509, 0.5016, 0.2308], ["O", 0.3582, 0.157, 0.1245], ["La", 0.9285, 0.2758, 0.9193], ["La", 0.7057, 0.9498, 0.7653], ["Ba", 0.9749, 0.0474, 0.7119], ["O", 0.791, 0.1138, 0.7945], ["La", 0.1219, 0.3211, 0.177], ["O", 0.1558, 0.4327, 0.3197], ["O", 0.6789, 0.0106, 0.589], ["La", 0.4876, 0.0473, 0.0468]]}, "structure_after_r2scan": {"lattice_angstrom": [[13.071, -0.124, -0.279], [-0.124, 12.306, -0.257], [-0.279, -0.257, 12.517]], "sites_fractional": [["La", 0.3948, 0.8487, 0.7657], ["Ba", 0.7291, 0.4912, 0.4511], ["Ba", 0.2559, 0.2814, 0.4533], ["O", 0.0926, 0.3046, 0.5663], ["O", 0.0012, 0.6427, 0.0156], ["O", 0.3756, 0.4538, 0.4593], ["O", 0.0638, 0.1766, 0.8403], ["O", 0.8855, 0.3758, 0.4821], ["Ba", 0.2212, 0.5549, 0.578], ["O", 0.5551, 0.524, 0.6723], ["La", 0.8921, 0.5209, 0.0898], ["O", 0.9625, 0.3516, 0.2619], ["O", 0.3998, 0.1149, 0.4007], ["O", 0.8456, 0.1581, 0.0516], ["Ba", 0.2554, 0.0352, 0.2567], ["O", 0.2545, 0.3993, 0.1064], ["O", 0.51, 0.4671, 0.9516], ["O", 0.2406, 0.6665, 0.1279], ["O", 0.5402, 0.1984, 0.6568], ["Ba", 0.5856, 0.7611, 0.9828], ["O", 0.9101, 0.1025, 0.5512], ["O", 0.6206, 0.3173, 0.4598], ["Ba", 0.2063, 0.0911, 0.969], ["La", 0.2985, 0.8007, 0.0348], ["Ba", 0.5151, 0.8176, 0.2854], ["O", 0.361, 0.9877, 0.8929], ["O", 0.945, 0.6324, 0.2544], ["Ba", 0.7924, 0.9593, 0.4431], ["O", 0.4479, 0.8734, 0.1089], ["Ba", 0.7472, 0.2192, 0.6201], ["O", 0.85, 0.8655, 0.756], ["La", 0.6209, 0.5008, 0.1054], ["O", 0.1423, 0.4778, 0.7572], ["Ba", 0.5897, 0.7161, 0.5843], ["O", 0.3733, 0.0068, 0.6455], ["O", 0.2135, 0.8578, 0.3535], ["Ba", 0.5194, 0.2331, 0.2895], ["O", 0.2928, 0.7428, 0.6346], ["O", 0.3349, 0.3123, 0.6596], ["La", 0.9978, 0.5053, 0.3703], ["O", 0.8626, 0.3573, 0.7727], ["Ba", 0.4072, 0.5285, 0.8061], ["O", 0.8667, 0.8456, 0.148], ["O", 0.5129, 0.1892, 0.9229], ["O", 0.7546, 0.7234, 0.4435], ["Ba", 0.1532, 0.5301, 0.9744], ["La", 0.6896, 0.1995, 0.9594], ["O", 0.3875, 0.7171, 0.8924], ["O", 0.6296, 0.15, 0.1322], ["O", 0.2948, 0.2628, 0.8794], ["La", 0.3991, 0.3234, 0.033], ["La", 0.9748, 0.2107, 0.4217], ["O", 0.7561, 0.3762, 0.0114], ["Ba", 0.8839, 0.781, 0.9537], ["La", 0.7778, 0.0091, 0.1541], ["La", 0.5076, 0.0463, 0.533], ["O", 0.8407, 0.1107, 0.3138], ["La", 0.2947, 0.8705, 0.5073], ["O", 0.6598, 0.9662, 0.9679], ["La", 0.4914, 0.374, 0.5714], ["O", 0.1276, 0.1811, 0.3148], ["O", 0.8189, 0.563, 0.6508], ["La", 0.173, 0.3006, 0.741], ["Ba", 0.7844, 0.2876, 0.2218], ["La", 0.9616, 0.444, 0.6477], ["O", 0.7567, 0.627, 0.9949], ["Ba", 0.8951, 0.7273, 0.5954], ["O", 0.0305, 0.5868, 0.5431], ["Ba", 0.7193, 0.4982, 0.8164], ["Ba", 0.3307, 0.5269, 0.2582], ["La", 0.4087, 0.165, 0.7696], ["O", 0.4664, 0.8509, 0.4866], ["Ba", 0.0755, 0.7769, 0.1958], ["O", 0.603, 0.676, 0.1754], ["O", 0.5688, 0.818, 0.7599], ["O", 0.1776, 0.9256, 0.0786], ["O", 0.0158, 0.3905, 0.0322], ["O", 0.6857, 0.9024, 0.2722], ["La", 0.7728, 0.7191, 0.2524], ["O", 0.4919, 0.4033, 0.186], ["O", 0.7583, 0.5075, 0.24], ["O", 0.3663, 0.1518, 0.1163], ["La", 0.925, 0.2629, 0.9194], ["La", 0.7015, 0.9568, 0.7769], ["Ba", 0.9627, 0.0366, 0.7229], ["O", 0.7916, 0.1255, 0.8085], ["La", 0.1146, 0.3191, 0.1873], ["O", 0.1591, 0.4468, 0.3283], ["O", 0.6749, 0.0046, 0.5921], ["La", 0.4913, 0.0404, 0.0392]]}, "run_times": ["r²SCAN and HSE06 on the channel's crystal in our DFT code (8 atoms): 8 s on 16 vCPUs (Intel Xeon).", "melt, quench and vibrations of the glass with PET-MAD, 6 runs (90 atoms): 2,168 to 2,321 s each on 4 vCPUs (AMD EPYC).", "r²SCAN relaxation of the glass in our DFT code, 6 runs (90 atoms): 273 to 904 s each on 16 vCPUs (AMD EPYC, Intel Xeon).", "levels of the glass in our DFT code, once with HSE06 and twice with dielectric-dependent PBE0, 6 runs (90 atoms): 292 to 607 s each on 16 vCPUs (AMD EPYC, Intel Xeon).", "melt and quench of the insulator on the channel with PET-MAD, 10 runs (261 atoms): 976 to 1,851 s each on 16 vCPUs (AMD EPYC).", "r²SCAN relaxation of the stack in our DFT code, 10 runs (357 atoms): 271 to 457 s each on 16 vCPUs (AMD EPYC, Intel Xeon)."]}